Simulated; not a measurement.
{"fragment": "Al(iPr-amd)(C2H5)", "formula": "AlC10H22N2", "abbreviations": {"iPr-amd": "N,N'-diisopropylacetamidinate, C8H17N2"}, "face": "Ni₂Al₃(10-11)", "about": "Part of a network of reactions for the thermal atomic layer deposition of Ni2Al3 on itself. The slab was cut from the crystal at rev-vdW-DF2's lattice (a = 4.023, c = 4.895 Å), and is 8.5 Å thick, with its lowest 56% of atoms held and Al outermost. In rev-vdW-DF2 it had the lowest surface energy of 27 endings of 9 low-index faces that aren't polar, each in its smallest cell, at chemical potentials midway between those of the film's equilibria with its two neighbouring solids. In rev-vdW-DF2's tests of this slab with Cl, CO and an adatom, a finer k-mesh than the energies' moved an energy of adsorption by up to 0.01 eV (0.9%), a wider cell (where the site was the same) by 0.01 eV (0.9%), and more held layers by 0.04 eV (2.9%), where the percentages are of those energies' mean size.", "method": "Plane-wave PAW DFT. rev-vdW-DF2 made the structures and vibrations, from starts that learned potentials proposed, and r²SCAN+rVV10, optB88-vdW and RPBE are single points on those structures. optB88-vdW is close kin to rev-vdW-DF2, so their agreement shows little, and RPBE has no dispersion, so it binds large fragments too weakly. A star marks what is adsorbed. Each fragment is alone in its cell on a clean face, where a film that grows is crowded and rough. Energies are electronic, with no zero-point energy unless they say so. The slab is Al96Ni48, with its lowest 80 atoms held, in a cell of 1.93 nm² by 27.5 Å, with a dipole correction. Its k-mesh is 2×2 shifted for structures and 3×3 for energies, which are extrapolated from a Gaussian smearing of 0.2 eV. Each energy had a search for lower electronic states. rev-vdW-DF2's also tested for a magnet, and the other methods have spin only where it found one. Free molecules and solids were relaxed in rev-vdW-DF2 too, in cells and meshes of their own, and each method has one cutoff for them and the slab. Atoms count as bonded within 1.22 times the sum of their covalent radii plus 0.1 Å, and hollows of different stacking aren't told apart. Wavenumbers are with the slab held still, so by the reduced mass the stretch of a bond to one of its atoms is too low, by up to about half where that atom is much the lighter.", "search": "The learned potential PET-MAD relaxed 112 starts, which were made by docking it at random sites. It then tried 96 changes to the lowest. Another learned potential relaxed 144 more starts. DFT relaxed 3 of the proposed structures.", "known_errors": ["Against 9 binding energies of H, O and small molecules on Ru, Rh and Ir, derived from measurements, the mean absolute error was 0.33 eV (29% of the mean size) in rev-vdW-DF2, 0.49 (43%) in r²SCAN+rVV10, 0.33 (29%) in optB88-vdW and 0.29 (25%) in RPBE. In rev-vdW-DF2, all of them were too strong. RPBE's error is mostly that of NH₃ and two alkanes, which it binds too weakly or not at all. In rev-vdW-DF2, 7 differences between them of over 0.2 eV (0.61 on average) were 25% off, and 100% had the right sign. So rev-vdW-DF2 missed our pass mark (0.2 eV and 25%, with differences under 50% off and 85% right in sign). Trends between faces are barely tested. No measured case had a halogen, a precursor or a large ligand, or was on Mo or a compound.", "In all 26 whole reactions that were checked against tabulated enthalpies (of metal halides, carbonyls and RuO₄), all four methods put the way from the gaseous precursor to the film too far uphill, by a mean 1.6 to 1.9 eV a molecule (47% to 57% of the mean size). Their spread doesn't show this error, and how it's shared among the steps is unknown.", "A random 75 early fragments were searched again, about three times as hard and from another seed. In rev-vdW-DF2 that found a state over 0.1 eV lower (3% of a mean formation energy) in 6 of them, by at most 0.8 eV. The larger ones among them had had about 50 to 65 starts on PET-MAD, where later ones have 112."], "first_starts_that_became_something_else_on_PET-MAD": {"Al(iPr-amd)* + C2H5*": 1}, "formation_energy_eV": {"reaction": "Al(solid) + 10 CH4(g) + 2 NH3(g) → Al(iPr-amd)(C2H5)* + 12 H2(g)", "rev-vdW-DF2": 4.98, "r²SCAN+rVV10": 5.93, "optB88-vdW": 4.55, "RPBE": 9.05, "range": "4.50 eV, 73% of their mean size (1.38 eV without RPBE)", "signs": "agree"}, "in_rev-vdW-DF2": {"bonded": "Al to 3 Al; C to 1 Al; N to 1 Al (×2)", "bonds_to_the_slab_Å": {"Al1–Al(s)": [2.54, 3.06, 3.06], "C13–Al(s)": [2.07], "N14–Al(s)": [2.03], "N25–Al(s)": [2.03]}, "own_bonds_Å": {"Al1–C2": 2.0, "C2–C5": 1.54, "Al1–C13": 2.52, "C9–C13": 1.52, "Al1–N14": 1.98, "C13–N14": 1.57, "N14–C15": 1.5, "C15–C17": 1.53, "C15–C21": 1.53, "Al1–N25": 1.98, "C13–N25": 1.57, "N25–C26": 1.5, "C26–C28": 1.53, "C26–C32": 1.53}, "bader_charge_e": "not given, as its basins were doubtful", "work_function_eV": {"clean": 3.88, "with_it": 3.43}, "largest_move_of_a_slab_atom_Å": 0.35, "poses_and_their_eV_above_it_on_the_structures_mesh": [["Al to 3 Al; C to 1 Al; N to 1 Al (×2)", 0.0], ["Al to 3 Al; C to 1 Al; N to 1 Al (×2)", 0.07], ["Al to 3 Al; C to 1 Al; N to 1 Al (×2)", 0.11]], "structure_Å": "Al1 0.00 0.00 2.31; C2 -0.96 0.65 3.94; H3 -2.01 0.30 3.84; H4 -1.04 1.74 3.84; C5 -0.42 0.28 5.33; H6 -0.39 -0.81 5.48; H7 0.60 0.66 5.49; H8 -1.05 0.70 6.14; C9 2.95 -1.98 3.16; H10 2.62 -1.75 4.19; H11 3.98 -1.62 3.06; H12 3.01 -3.07 3.06; C13 2.08 -1.39 2.06; N14 0.59 -1.88 2.14; C15 0.21 -2.83 3.24; H16 0.71 -2.49 4.16; C17 -1.30 -2.79 3.48; H18 -1.85 -3.17 2.61; H19 -1.55 -3.44 4.33; H20 -1.67 -1.78 3.71; C21 0.61 -4.29 2.99; H22 -0.06 -4.73 2.22; H23 1.65 -4.42 2.67; H24 0.46 -4.88 3.91; N25 1.96 0.17 2.14; C26 2.70 0.88 3.24; H27 2.57 0.29 4.16; C28 4.20 1.07 2.99; H29 4.36 1.85 2.22; H30 4.69 1.43 3.91; H31 4.71 0.16 2.66; C32 2.09 2.26 3.49; H33 1.02 2.22 3.71; H34 2.60 2.74 4.34; H35 2.23 2.92 2.61; Al(s) -0.66 0.44 -0.10; Al(s) -0.04 -2.25 0.25; Al(s) 2.07 0.89 0.25; Al(s) 2.77 -1.86 0.16"}, "run_times": ["a search for a fragment's poses with the learned potential PET-MAD (179 atoms): 2,195 s on 16 vCPUs (AMD EPYC).", "relaxations with a learned potential, and not DFT (179 atoms): 33 s on one shared H100.", "rev-vdW-DF2 relaxation of a slab, 4 runs (144 to 179 atoms): 128 to 546 s each on 16 vCPUs (AMD EPYC, Intel Xeon).", "rev-vdW-DF2 single point on a slab, with a search for lower electronic states, 2 runs (144 atoms): 99 to 707 s each on 16 vCPUs (AMD EPYC, Intel Xeon).", "r²SCAN+rVV10 single point on a slab, with a search for lower electronic states, 2 runs (144 to 179 atoms): 286 to 380 s each on 16 vCPUs (AMD EPYC, Intel Xeon).", "optB88-vdW single point on a slab, with a search for lower electronic states, 2 runs (144 to 179 atoms): 102 to 176 s each on 16 vCPUs (AMD EPYC, Intel Xeon).", "RPBE single point on a slab, with a search for lower electronic states, 2 runs (144 to 179 atoms): 76 to 85 s each on 16 vCPUs (AMD EPYC).", "a run of the DFT code that needed more memory (179 atoms): 424 s on 16 vCPUs (Intel Xeon).", "rev-vdW-DF2 single point on a slab, with a search for lower electronic states (179 atoms): 541 s on 32 vCPUs (Intel Xeon).", "rev-vdW-DF2 force constants of an adsorbate by finite differences in the DFT code, 6 runs (179 atoms): 1,191 to 5,265 s each on 16 vCPUs (AMD EPYC, Intel Xeon)."]}